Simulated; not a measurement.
{"formula": "MgTiO3", "space_group": "R-3", "property": "how the gap and the moments change with volume and pressure", "method": {"name": "a calculation under pressure, starting from the crystal as relaxed in revPBE+D3", "program": "our DFT code", "run_in": "revPBE+D3", "as_run": ["Our DFT code calculated the response to pressure, in revPBE+D3."], "in_general": "The crystal is held at 2% less and more volume, or 1% if its gap is narrow, with its shape and atoms relaxed, in the ground state's own method and magnetic order. The gap is that method's own, and not a hybrid's. No slope counts where the two sides differ widely, as when another band edge or spin state takes over. Our DFT code or VASP gives each cell's forces, stress, moments and levels. Our DFT code relaxes the atoms, and our own scripts do so for VASP, whose stress they correct for its cutoff. They also choose the cells and take differences."}, "structure": {"cell": {"a": 5.06, "c": 13.854}, "sites": [["Mg", "6c", 0, 0, 0.1449], ["Ti", "6c", 0, 0, 0.3565], ["O", "18f", 0.0175, 0.3707, 0.9197]], "relaxed_in": "revPBE+D3", "starting_structure": "a measured one from the Crystallography Open Database"}, "values": {"gap's_slope_with_the_logarithm_of_the_volume_in_eV": -1.72, "gap's_slope_with_pressure_in_meV_per_GPa": 10.3, "least_direct_gap's_slope_with_the_logarithm_of_the_volume_in_eV": -1.82, "growth_of_the_moments_for_1%_more_volume_in_%": null, "bulk_modulus_under_hydrostatic_pressure_in_GPa": 168}, "notes_on_the_results": {"notes": ["Our DFT code calculated the response to pressure, in revPBE+D3.", "Under pressure: with 2% less and more volume (steps of 0.02 in ln V), and the shape and atoms relaxed, the pressure changes by +3.50 and −3.20 GPa, which is a bulk modulus of 168 GPa. Each 1% of volume changes a by 0.28% and c by 0.45%.", "The revPBE+D3 gap changes by +35 meV when squeezed and by −34 meV when stretched, so dE/d ln V is −1.72 eV and dE/dP is 10.3 meV per GPa.", "The least direct gap changes by +37 meV when squeezed and by −36 meV when stretched, so its dE/d ln V is −1.82 eV and its dE/dP is 10.9 meV per GPa."]}, "run_times": {"this_calculation": ["Our DFT code, revPBE+D3 relaxation in a fixed cell, 5 runs (10 atoms, 432 k-points): from 2 s (1 step) to 29 s (6 steps) on 16 vCPUs (Intel Xeon), summing to 80 s.", "Our DFT code, revPBE+D3 single point with band energies, 3 runs (10 atoms, 98 k-points, bands at 45 k-points): 3 s each on 4 vCPUs (Intel Xeon), summing to 9 s.", "Together these used 22 vCPU-minutes."]}}